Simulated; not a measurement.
{"formula": "CdSe", "space_group": "F-43m", "property": "point defect", "of": {"defect": "Sm on Cd's site"}, "method": {"name": "HSE06 supercell at one k-point, with the atoms held where r²SCAN+rVV10 left them after a search in PBEsol, and corrected for its size, with the 4f electrons of Sm held in the core, as many as Sm³⁺ has", "program": "VASP 6.6.1, with our DFT code for the band gap and the permittivities, and pydefect 0.10.1 for the correction", "known_error": "This sort of defect wasn't checked systematically, but donors' levels deeper than 0.1 eV were 0.3 eV from measured ones on average, and anion vacancies' 0.5 eV; any level at which the 4f shell of Sm gains or loses an electron is missing, and so is any charge that needs one."}, "notes": ["Charges from +1 to −1 were calculated, in a supercell of 54 atoms whose images lie 12.9 Å apart. There, at one mean-value k-point, away from Γ, VASP relaxed seven defect structures with PBEsol, and then, with r²SCAN+rVV10, the best at each charge that the defect held. A relaxation stops, often at its first step in the second functional, once it is predicted to gain under 4 meV more in the first or 8 meV in the second, and that gain is counted. One that runs out of steps may have up to 50 meV left. The size correction (after Kumagai and Oba) uses a static permittivity of 9.9.", "The 4f electrons of Sm are held in the core, so any band edge, level or trapping that they would bring is left out.", "A DX centre isn't ruled out, since the search has missed that deep state of charge −1 in other such donors. Only the nearest neighbours are listed, so longer bonds may be left out.", "A shallow level's depth isn't the hybrid's own, since the model takes its mass and permittivity from the study in r²SCAN."], "caution": "Some of these results are doubtful; see the notes after them.", "values": {"host_band_gap_eV": 1.52, "stable_charges": [1, 0], "transition_levels": [{"charges": "+1/0", "above_valence_band_eV": 1.51, "below_conduction_band_eV": 0.01, "kind": "shallow donor"}]}, "structure": {"cell": {"a": 6.101}, "sites": [["Cd", "4a", 0, 0, 0], ["Se", "4c", 0.25, 0.25, 0.25]], "relaxed_in": "r²SCAN+rVV10", "starting_structure": "a calculated one from the Materials Project"}, "ground_state": {"method": "r²SCAN+rVV10", "program": "our DFT code", "energy_above_hull_meV_per_atom": 0, "magnetic_order": "none"}, "notes_on_the_results": {"notes": ["VASP then ran HSE06 on two of the defect's structures and on the perfect cell, with the atoms held. Those are the states that were stable in r²SCAN or might become so, and the hybrid hasn't tested any other charge. The valence-band top is the perfect cell's highest level, moved by r²SCAN's step from its k-point to the true top, and the gap of 1.5 eV is HSE06's by our DFT code.", "As the Fermi level rises through the gap, the defect's charge goes from +1 to 0. (+1/0) is shallow: no deeper state of its electron was found, and a hydrogen-like model with a calculated band mass of 0.11 free-electron masses binds it by roughly 0.015 eV. No negative state was found to be stable in the gap.", "Counting from the valence-band top, the study from r²SCAN+rVV10's energies, in the same gap, has (+1/0) shallow, about 0.015 eV from the conduction-band bottom by a hydrogen-like model.", "At a charge of +1, it has 4 Se at 2.77 Å, where Cd had 4 Se at 2.64 Å.", "In HSE06 some of the charge is in a band at a charge of 0, so that state is left out.", "These further numbers aren't settled. A state at a charge of 0 isn't counted, since some of the charge is in a band. If it is counted, then by HSE06's own states, at +1 and 0, (+1/0) lies 0.92 eV inside the conduction band. The energy of so spread an electron depends on the cell. At its one k-point, the perfect crystal's lowest empty level lies 1.16 eV above the conduction-band bottom, and the electron gains up to 0.09 eV by exchange with itself.", "The remaining notes are on the crystal's structure and ground state.", "At its size, the gap in r²SCAN+rVV10 is typically 20 to 40% too narrow, by our tests, and can be under half the real one."]}, "run_times": {"this_property": ["Our DFT code, r²SCAN single point, 2 runs (2 atoms): 3 s (6×6×6 k-mesh) and 4 s (9×9×9 k-mesh) on 4 vCPUs (Intel Xeon).", "Our DFT code, r²SCAN single point with band energies, 3 runs (2 atoms): from 3 s (6×6×6 k-mesh, bands at 2 k-points) to 4 s (7×7×7 k-mesh, bands at 4 k-points) on 4 vCPUs, summing to 11 s.", "Our DFT code, HSE06 single point with band energies (2 atoms, 7×7×7 k-mesh, bands at 1 k-point): 12 s on 16 vCPUs (AMD EPYC).", "Our DFT code, r²SCAN DFPT Γ-point phonons, permittivity and Born charges with their ground state (2 atoms, 7×7×7 k-mesh, 10×10×10 k-mesh for the density and further k-points of its own for the field's response): 19 s on 4 vCPUs (AMD EPYC).", "pydefect, finite-size charge corrections, 7 runs: 2 to 3 s each on 4 vCPUs (AMD EPYC), summing to 17 s.", "Its runs, timed or not, include those on the perfect crystal, and the semilocal search for the defect's structures."]}}